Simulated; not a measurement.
{"formula": "Sr3Fe2OsO9", "space_group": "P-3m1", "property": "magnetic ground state among collinear orders", "method": {"name": "r²SCAN+U (U = 2.5 eV on Fe)", "program": "dft", "known_error": "On oxides and halides with a U in our tests, it told rightly whether a magnet has a net moment or is an antiferromagnet in 158 of 184, missed measured ordered moments by 0.3 μB on average, and gave an order to 10 of 11 that really have none. Its competing phases and elements may have used any of our builds. Put on one zero, their energies agreed within 0.13 meV per atom in nine of ten, but about one magnetic run in fifty ended in another state."}, "notes": ["The moments are spins alone, and a site's is that within a sphere whose radius is about 0.4 of its atom's shortest bond. That holds only a third to three quarters of a 4d or 5d ion's spin.", "The values with spin–orbit coupling rest on a further run, with no atom moved and the spins started along c. All the others leave it out.", "The magnetic orders were compared without spin–orbit coupling, which is strong on Os, and can change which is lowest."], "caution": "Some of these results are doubtful; see the notes after them.", "values": {"magnetic_order": "antiferromagnetic", "kind_of_order_is_decided_in_this_method": true, "net_moment_μB_per_formula_unit": 0.0, "site_moments_μB": {"Fe": [3.84, -3.84], "Os": [0.83, -0.83]}, "with_spin_orbit": {"sizes_of_spin_moments_μB": {"Fe": 3.84, "Os": 0.79}}, "without_it_on_the_same_k_points": {"sizes_of_spin_moments_μB": {"Fe": 3.84, "Os": 0.83}}, "list_of_orders": [{"order": "the ground state's order (spins opposed in all of the Fe–Fe pairs at 3.85 Å and all of the Fe–Os pairs at 4.00 Å)", "energy_meV_per_magnetic_atom": -187}, {"order": "spins opposed in all of the Fe–Fe pairs at 3.85 Å and half of the Fe–Os pairs at 4.00 Å", "energy_meV_per_magnetic_atom": -180}, {"order": "spins opposed in all of the Fe–Fe pairs at 3.85 Å and none of the Fe–Os pairs at 4.00 Å", "energy_meV_per_magnetic_atom": -157}, {"order": "Fe opposed to Os (spins opposed in none of the Fe–Fe pairs at 3.85 Å and all of the Fe–Os pairs at 4.00 Å)", "energy_meV_per_magnetic_atom": -49}, {"order": "parallel spins", "energy_meV_per_magnetic_atom": 0}]}, "structure": {"cell": {"a": 5.562, "c": 6.844}, "sites": [["Sr", "1a", 0, 0, 0], ["Sr", "2d", "1/3", "2/3", 0.3201], ["Fe", "2d", "1/3", "2/3", 0.8459], ["Os", "1b", 0, 0, 0.5], ["O", "3e", 0.5, 0, 0], ["O", "6i", 0.1627, 0.8373, 0.6599]], "relaxed_in": "r²SCAN+U (U = 2.5 eV on Fe)", "starting_structure": "a calculated one from the Alexandria database"}, "ground_state": {"method": "r²SCAN+U", "program": "dft", "energy_above_hull_meV_per_atom": 0}, "notes_on_the_results": {"notes": ["By their coarse meshes of k-points, the list's energies can be several meV off.", "Spins are opposed in all of the Fe–Fe pairs at 3.84 Å and in all of the Fe–Os pairs at 3.99 Å. The spins form alternating (001) layers, 2.1 to 2.4 Å apart. The pairs that O bridges at over 140° are Fe–O–Fe at 3.84 Å (180°), all opposed; and Fe–O–Os at 3.99 Å (177°), all opposed.", "This is the lowest state found from 15 collinear starts. The list's distances and energies, per Fe or Os atom, are from rougher runs with fewer k-points, on the structure relaxed from parallel spins. With the two compared states relaxed and with the full k-points, this state lies 190 meV per Fe or Os atom below parallel spins. The list leaves out further states, from −126 up.", "The Os ions lie on a symmetry axis and, by a rough count from the net moment, may have their d level partly filled. Uniform strains that split it led to no clearly lower state, but no run started from a Jahn–Teller distortion that alternates from ion to ion. So r²SCAN+U could have missed a gap that needs such a distortion, or an order of the orbitals or charges.", "The electrons with a U may settle in several states, and this is the lowest that a search found in this cell.", "The ground state's Fermi level lies about 0.6 eV above a gap of about 0.4 eV, with 4 electrons between them for every 30 atoms, and about 0.2 eV below a gap of about 0.6 eV, with 2 holes between them for every 30 atoms.", "The crystal comes out as a metal with its U, which suits insulators: a U favours moments, and an order of charges or orbitals that would open a gap can be missed."]}}